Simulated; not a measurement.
{"material": "amorphous Hf₂Si₂O₅N₂", "defect": "interstitial Cl", "method": "These results are calculated by density functional theory, in the hybrid HSE06 unless a key names another functional. The film is modelled by 6 periodic cells, with no surface, which were chosen from 12 for a low energy, a wide gap and few dangling bonds. First the learned potential PET-MAD-S 1.6 quenched them from the melt at about 70 K/ps, with springs to keep hot anions from pairing. r²SCAN then aged each by keeping whichever of over 100 local disturbances lowered it, and r²SCAN+rVV10 relaxed it to zero stress. Plain r²SCAN then relaxed its atoms once more. Each site is a random hollow of a cell. The film only relaxes about the defect, and isn't melted or annealed with it, so an impurity that was there during growth may be bonded otherwise. The search can move the defect by a bond or more, and to another place at each charge. Our plane-wave PAW DFT code relaxed each charge at fixed volume and spin, first in r²SCAN (500 eV) from distorted starts and from the neighbouring charges' structures, and then in HSE06 (450 eV) from the best of those, at Γ. Spin–orbit coupling and zero-point motion are left out. Charged cells have Kumagai and Oba's correction, and vertical levels that of Gake et al., both in our own code, with the film's dielectric constants from perturbation theory in r²SCAN, at Γ in one to three of its cells.", "known_error": "In our tests, mostly on vacancies, H and main-group guests in oxides and nitrides, a site's thermodynamic level in HSE06 moved by 0.05 eV in VASP at the same structures (root mean square), by 0.2 in a cell four times as large, and by 0.2 with 60% more starts, which moved a mean of six sites by 0.1. Most hardly moved, and a few by 1 eV or more. Those starts moved HSE06's vertical levels by 0.4 eV, and formation energies in both HSE06 and r²SCAN by 0.2, apart from two sites in Si₃N₄. Where we compared them, HSE06's gaps of such cells lay from about 1.5 eV under measured ones (SiO₂ and AlN) to about 1 over (Nb₂O₅), so whether a level near an edge is in a real film's gap isn't settled.", "check_against_measurements": "We found no measured level of an identified defect in an amorphous nitride. In HSE06, eleven vertical levels in amorphous oxides were 0.9 eV from measured absorption, photoemission and detrapping energies (root mean square), which misses our bar of 0.6, though an absorption also has the attraction that these leave out. The error in a change was 1.2 eV, against 2.1 for predicting none. HSE06's thermodynamic levels in two silicate glasses failed against redox potentials in melts: under 80% of pairs were in order, and changes were worse than predicting none. A melt compensates each charge and these cells don't, and the errors follow the defect's charge, by about 1 eV for each unit.", "definitions": "A level is the Fermi level at which two relaxed charges are equal in energy, whatever barrier lies between them. A vertical level keeps the atoms of its first charge, and has no attraction between electron and hole. Each method's edges are its own highest filled and lowest empty levels of the same cell with nothing added. They can be tail states, and they and the film's own traps can lie on the miscoordinated atoms that a fast quench leaves. U is the level at which a charge gains an electron less that at which it loses one. It is given only at sites where every carrier is on or beside the defect, so its mean needn't be the difference of the mean levels. A carrier counts as spread if under about half of it lies in a sphere of 15 atoms' volume. So small a cell can't hold a shallow, hydrogen-like state. A state with no unpaired electron is spin-restricted. Each method has its own state of each charge, which is the lowest that it found, except that one with a spread carrier has to be 0.7 eV lower to count, and one with a carrier trapped elsewhere 0.5 eV. Charges that weren't tried can be lower, as the film itself can trap further carriers. A bond is any contact within 0.45 Å of the covalent radii's sum that no third atom bridges at over 80°. Formation energies have the Fermi level at the method's own valence edge, and exchange atoms with Cl₂ molecules. They leave out what the glass itself gained, where undoing the defect shows a gain. An atom's spin or share is that in its Voronoi cell.", "charges_tried": ["+1", "0", "−1"], "site": "6 of 6", "place_angstrom": [2.94, 6.92, 6.5], "the_host_cells_atoms_by_number_of_bonds_in_r2scan": {"Hf": {"5": 5, "6": 11, "7": 4}, "N": {"3": 12, "4": 8}, "O": {"2": 18, "3": 31, "4": 1}, "Si": {"4": 18, "5": 2}}, "structure_before_relaxing_made_from_the_r2scan_host": {"lattice_angstrom": [[11.024, -0.077, -0.093], [-0.079, 11.324, 0.432], [-0.09, 0.417, 10.899]], "positions_angstrom": {"Hf1": [6.09, 1.53, 8.98], "Hf2": [8.43, 10.49, 3.09], "Hf3": [1.58, 3.59, 2.9], "Hf4": [5.06, 10.51, 1.46], "Hf5": [4.3, 9.34, 9.01], "Hf6": [10.62, 0.95, 1.78], "Hf7": [9.83, 2.17, 5.11], "Hf8": [8.04, 10.81, 10.85], "Hf9": [10.64, 4.67, 10.72], "Hf10": [9.04, 4.27, 2.69], "Hf11": [8.97, 3.08, 8.25], "Hf12": [4.2, 6.08, 1.06], "Hf13": [1.22, 7.35, 8.74], "Hf14": [5.39, 2.86, 1.69], "Hf15": [4.66, 0.62, 5.71], "Hf16": [7.58, 7.58, 1.77], "Hf17": [5.88, 6.02, 4.32], "Hf18": [6.83, 9.03, 6.54], "Hf19": [0.62, 0.16, 7.28], "Hf20": [3.32, 4.26, 9.53], "N21": [4.47, 4.18, 0.36], "N22": [9.35, 8.42, 0.52], "N23": [6.38, 4.64, 5.89], "N24": [2.34, 3.89, 4.8], "N25": [6.11, 8.58, 8.34], "N26": [2.77, 8.55, 7.94], "N27": [10.35, 4.59, 8.78], "N28": [3.22, 1.87, 6.71], "N29": [10.28, 10.21, 2.36], "N30": [0.1, 7.03, 10.56], "N31": [4.55, 11.36, 8.29], "N32": [3.53, 11.46, 4.35], "N33": [8.59, 0.63, 0.89], "N34": [2.95, 11.33, 1.57], "N35": [6.99, 7.4, 5.27], "N36": [7.08, 9.57, 1.71], "N37": [0.62, 6.29, 7.1], "N38": [1.99, 0.59, 9.16], "N39": [8.11, 6.02, 3.23], "N40": [8.09, 1.12, 8.86], "O41": [8.86, 3.36, 10.31], "O42": [8.59, 8.53, 3.56], "O43": [5.82, 3.94, 3.45], "O44": [9.76, 11.42, 6.86], "O45": [5.31, 10.02, 5.45], "O46": [4.89, 7.45, 10.23], "O47": [0.99, 9.53, 0.45], "O48": [0.25, 1.16, 10.98], "O49": [2.34, 5.95, 9.48], "O50": [0.98, 5.07, 1.56], "O51": [7.14, -0.26, 6.49], "O52": [7.63, 3.17, 1.69], "O53": [4.08, 6.22, 5.09], "O54": [8.42, 1.95, 6.56], "O55": [4.57, 9.25, 2.95], "O56": [1.57, 3.82, 7.44], "O57": [10.68, 3.61, 3.78], "O58": [8.69, 10.21, 8.87], "O59": [9.91, 6.76, 5.06], "O60": [10.83, 1.75, 8.39], "O61": [9.41, 0.84, 3.57], "O62": [9.27, 7.57, 8.9], "O63": [6.63, 5.94, 8.47], "O64": [1.45, 6.4, 4.51], "O65": [0.75, 8.58, 5.9], "O66": [3.11, 8.83, 5.13], "O67": [4.48, 4.62, 7.97], "O68": [5.93, 1.95, 5.16], "O69": [1.47, 3.31, 10.19], "O70": [11.08, 9.4, 8.26], "O71": [7.42, 7.37, 10.6], "O72": [0.76, 1.85, 5.85], "O73": [6.83, 3.38, 8.17], "O74": [10.47, 2.99, 1.45], "O75": [3.44, 2.48, 2.37], "O76": [6.36, 2.54, 10.73], "O77": [8.83, 8.86, 6.69], "O78": [1.34, 1.47, 2.88], "O79": [6.04, 11.15, 10.55], "O80": [9.16, 5.91, 11.56], "O81": [8.17, 3.26, 4.29], "O82": [3.55, 10.05, 10.79], "O83": [10.08, 3.82, 6.45], "O84": [5.72, 6.71, 2.21], "O85": [4.07, 2.23, 9.29], "O86": [0.35, 7.68, 2.18], "O87": [5.6, 0.86, 1.91], "O88": [3.16, 5.25, 2.84], "O89": [2.58, 7.16, 0.89], "O90": [2.0, 10.73, 6.64], "Si91": [8.4, 0.37, 7.3], "Si92": [9.38, 7.33, 10.55], "Si93": [3.4, 1.16, 8.24], "Si94": [4.08, 9.84, 4.34], "Si95": [0.16, 4.71, 7.44], "Si96": [0.42, 7.02, 5.6], "Si97": [2.19, 9.13, 6.43], "Si98": [6.04, 4.7, 7.55], "Si99": [2.03, 2.91, 6.14], "Si100": [2.28, 10.51, 0.27], "Si101": [2.82, 5.51, 4.44], "Si102": [0.88, 1.87, 9.71], "Si103": [1.08, 6.67, 1.13], "Si104": [9.5, 8.98, 8.13], "Si105": [6.31, 7.25, 9.37], "Si106": [10.78, 8.97, 1.37], "Si107": [2.92, 0.9, 2.57], "Si108": [7.98, 2.14, 0.44], "Si109": [8.48, 7.16, 4.46], "Si110": [6.6, 3.36, 4.82], "Cl111": [2.94, 6.92, 6.5]}}, "gap_in_hse06_ev": 4.27, "gap_in_r2scan_ev": 3.34, "levels": [{"charges": "+1/0", "above_valence_edge_in_hse06_ev": 1.95, "below_conduction_edge_in_hse06_ev": 2.33, "above_valence_edge_in_r2scan_ev": 1.16}, {"charges": "0/−1", "above_valence_edge_in_hse06_ev": 1.17, "below_conduction_edge_in_hse06_ev": 3.11, "above_valence_edge_in_r2scan_ev": 0.45}, {"charges": "+1/−1", "above_valence_edge_in_hse06_ev": 1.56, "below_conduction_edge_in_hse06_ev": 2.72, "above_valence_edge_in_r2scan_ev": 0.81}], "vertical_levels": [{"from_charge": "0", "to_charge": "−1", "above_valence_edge_in_hse06_ev": 2.98, "below_conduction_edge_in_hse06_ev": 1.29}], "u_by_charge_in_hse06_ev": {"0": -0.78}, "states_in_hse06": [{"charge": "+1", "unpaired_electrons": 0, "carriers": "on or beside the defect", "lowest_of_the_charges_tried_at_fermi_levels": "below 1.56 eV", "formation_energy_in_hse06_ev": -0.5, "formation_energy_in_r2scan_ev": -0.05, "correction_included_in_hse06_ev": 0.31, "bonds_of_the_added_Cl": "N at 1.75 Å", "new_bonds_between_anions": ["N26–Cl111 at 1.76 Å"], "other_minima": [{"uncorrected_energy_over_this_in_hse06_ev": 0.28, "unpaired_electrons": 0}], "unpaired_electrons_tried_in_either_method": [0, 2], "starts": {"HSE06": 2, "r²SCAN": 24}, "largest_force_ev_per_angstrom": 0.02, "relaxed_positions_of_atoms_that_moved_over_0.15_angstrom": {"Hf13": [0.99, 7.34, 8.79], "N25": [6.24, 8.72, 8.48], "O45": [5.21, 10.0, 5.6], "O53": [4.12, 6.18, 4.91], "O62": [9.45, 7.59, 8.91], "O66": [3.03, 8.85, 5.01], "Si97": [2.09, 9.18, 6.26], "Cl111": [3.77, 7.19, 7.35]}}, {"charge": "0", "unpaired_electrons": 1, "carriers": "on or beside the defect", "formation_energy_in_hse06_ev": 1.45, "formation_energy_in_r2scan_ev": 1.11, "bonds_of_the_added_Cl": "Hf at 2.56, Hf at 2.71 Å", "atoms_with_most_spin": [{"atom": "N26", "spin": 0.7, "from_the_added_atom_angstrom": 2.4, "bonds": "Si at 1.78, Hf at 2.19, Hf at 2.22 Å"}, {"atom": "Cl111", "spin": 0.21}], "unpaired_electrons_tried_in_either_method": [1], "starts": {"HSE06": 1, "r²SCAN": 22}, "largest_force_ev_per_angstrom": 0.016, "relaxed_positions_of_atoms_that_moved_over_0.15_angstrom": {"Hf18": [6.75, 8.99, 6.68], "N25": [6.45, 8.88, 8.75], "N26": [2.57, 8.73, 7.97], "O53": [4.09, 6.17, 4.92], "O58": [8.88, 10.32, 8.88], "O63": [6.68, 6.09, 8.44], "O71": [7.5, 7.21, 10.7], "O79": [5.97, 11.29, 10.59], "Si97": [2.07, 9.21, 6.33], "Si105": [6.42, 7.33, 9.46], "Cl111": [4.5, 7.58, 7.19]}}, {"charge": "−1", "unpaired_electrons": 0, "lowest_of_the_charges_tried_at_fermi_levels": "above 1.56 eV", "formation_energy_in_hse06_ev": 2.62, "formation_energy_in_r2scan_ev": 1.56, "correction_included_in_hse06_ev": -0.11, "bonds_of_the_added_Cl": "Hf at 2.42, Hf at 2.60 Å", "unpaired_electrons_tried_in_either_method": [0], "starts": {"HSE06": 1, "r²SCAN": 14}, "largest_force_ev_per_angstrom": 0.038, "relaxed_positions_of_atoms_that_moved_over_0.15_angstrom": {"Hf1": [6.1, 1.97, 9.05], "Hf3": [1.7, 3.61, 2.63], "Hf5": [4.16, 9.35, 8.94], "Hf7": [9.86, 2.37, 4.96], "Hf8": [7.93, 10.98, 10.8], "Hf9": [11.12, 4.62, 10.72], "Hf10": [9.34, 4.61, 2.57], "Hf11": [9.2, 3.1, 8.25], "Hf13": [0.93, 7.58, 8.68], "Hf14": [5.63, 2.86, 1.8], "Hf16": [7.46, 7.55, 1.51], "Hf20": [3.42, 3.88, 9.98], "N21": [4.83, 4.12, 0.45], "N22": [9.42, 8.19, 0.66], "N24": [2.39, 3.74, 4.68], "N25": [5.94, 8.58, 8.3], "N26": [2.56, 8.63, 7.87], "N27": [10.59, 4.62, 8.8], "N30": [0.42, 6.98, 10.71], "N37": [0.49, 6.43, 7.09], "N38": [1.94, 0.4, 9.08], "N39": [8.27, 6.34, 3.02], "N40": [7.99, 1.15, 8.69], "O41": [9.19, 3.28, 10.3], "O42": [8.45, 8.96, 4.13], "O44": [9.61, 11.29, 6.98], "O46": [4.74, 7.54, 10.32], "O49": [2.13, 4.75, 11.49], "O50": [0.51, 5.36, 2.13], "O52": [7.96, 3.29, 1.73], "O53": [4.01, 6.13, 5.19], "O54": [8.44, 2.08, 6.43], "O56": [1.6, 3.92, 7.21], "O58": [8.58, 9.96, 9.22], "O62": [9.58, 7.47, 9.04], "O63": [6.18, 6.0, 8.43], "O65": [0.67, 8.62, 5.74], "O67": [4.9, 3.74, 8.34], "O69": [1.51, 3.06, 9.93], "O71": [7.24, 7.29, 10.52], "O73": [7.28, 3.65, 8.27], "O74": [10.88, 2.95, 1.38], "O75": [3.6, 2.43, 2.27], "O76": [6.6, 2.73, 10.79], "O77": [8.7, 8.69, 6.93], "O79": [5.99, 11.47, 10.58], "O80": [9.31, 5.78, 11.41], "O81": [8.25, 3.53, 4.29], "O85": [3.99, 1.89, 9.56], "O86": [0.45, 7.87, 2.38], "O87": [5.77, 0.84, 1.91], "O89": [2.63, 7.16, 1.22], "O90": [1.85, 10.75, 6.46], "Si91": [8.25, 0.57, 7.1], "Si92": [9.71, 7.21, 10.67], "Si97": [2.1, 9.17, 6.3], "Si102": [0.85, 1.65, 9.65], "Si103": [1.12, 6.73, 1.44], "Si104": [9.39, 8.95, 8.32], "Si105": [6.09, 7.29, 9.38], "Si108": [8.24, 2.28, 0.47], "Si109": [8.42, 7.34, 4.42], "Cl111": [2.95, 5.94, 8.8]}}]}